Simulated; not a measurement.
{"formula": "KPb2LaBr8", "space_group": "P2/m", "property": "effective masses", "method": {"name": "r²SCAN+rVV10 without spin–orbit coupling or phonons, as the bare bands' conductivity masses, averaged over each edge's carriers at 300 K", "program": "The DFT code and BoltzTraP2 26.3.1", "known_error": "Without spin–orbit coupling, masses in compounds of Tl, Pb, Bi, Po or At can be far off, and in our tests on two lead chalcogenides were about four times the measured ones or more."}, "notes": ["A carrier's mass is the harmonic mean over directions.", "The distance to the next band is the least at one k-point, among the states within 0.1 eV of the edge.", "Spin–orbit coupling on its heavy atoms can change the masses markedly.", "Coordinates of k are in the reciprocal axes of the conventional cell.", "The remaining notes are on the crystal's structure and ground state.", "Without spin–orbit coupling, the gap in r²SCAN+rVV10 of a halide of Tl or Pb is typically about 10% too narrow.", "With spin–orbit coupling a gap in r²SCAN+rVV10 is usually too narrow, so it needn't be nearer the real one than the gap without."], "structure": {"cell": {"a": 6.838, "b": 9.137, "c": 7.143, "beta": 90.54}, "sites": [["K", "1a", 0, 0, 0], ["Pb", "2l", 0.5, 0.2439, 0.5], ["La", "1b", 0, 0.5, 0], ["Br", "2m", 0.2556, 0, 0.63], ["Br", "2n", 0.2381, 0.5, 0.6545], ["Br", "4o", 0.2573, 0.269, 0.1458]], "relaxed_in": "r²SCAN+rVV10", "starting_structure": "a calculated one from the Alexandria database"}, "values": {"electron_mass_mₑ": 0.81, "electron_masses_by_direction_mₑ": {"along b": 0.36, "at 10° from c": 1.4, "at 10° from the normal to the bc plane": 5.6}, "electron_density_of_states_mass_mₑ": 1.4, "effective_density_of_conduction_states_at_300_K_per_cm3": 4e+19, "conduction_bottom_at": "zone-boundary point k = (0.5, 0, 0)", "distance_to_the_next_conduction_band_eV": 0.24, "hole_mass_mₑ": 1.9, "hole_masses_by_direction_mₑ": {"at 3° from the normal to the ab plane": 1.0, "at 3° from a": 2.2, "along b": 7.8}, "hole_density_of_states_mass_mₑ": 2.9, "effective_density_of_valence_states_at_300_K_per_cm3": 1.2e+20, "valence_top_at": "zone-boundary point k = (0.5, 0, 0)", "distance_to_the_next_valence_band_eV": 0.05}, "ground_state": {"method": "r²SCAN+rVV10", "program": "dft", "energy_above_hull_meV_per_atom": 80, "magnetic_order": "none"}, "run_times": {"this_property": ["r²SCAN+rVV10 single point with band energies, 6 runs (12 atoms, 24 k-points): from 7 s (bands at 40 k-points) to 19 s (bands at 256 k-points) on 16 vCPUs, summing to 81 s.", "r²SCAN+rVV10 single point with band energies (12 atoms, 24 k-points, bands at 1 k-point): 11 s on 4 vCPUs (Intel Xeon).", "BoltzTraP2, band interpolation and Boltzmann transport (12 atoms, 10 bands, 768 irreducible k-points): 18 s on 4 vCPUs (Intel Xeon).", "Together these used 24 vCPU-minutes."]}}